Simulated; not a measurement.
{"formula": "GeSeS", "space_group": "Pmm2", "property": "a calculation that gave no result", "of": {"calculation": "a switching path"}, "method": {"name": "a switching path, for the crystal as relaxed in r²SCAN+rVV10", "program": "The DFT code for the ground state"}, "caution": "The crystal's structure or ground state is in some doubt; see the notes after the results.", "structure": {"cell": {"a": 3.516, "b": 3.622, "c": 5.722}, "sites": [["Ge", "1a", 0, 0, 0], ["Se", "1b", 0, 0.5, 0.265], ["S", "1c", 0.5, 0, 0.7538]], "relaxed_in": "r²SCAN+rVV10", "starting_structure": "a calculated one from the Alexandria database"}, "ground_state": {"method": "r²SCAN+rVV10", "program": "dft", "energy_above_hull_meV_per_atom": 50, "magnetic_order": "none"}, "notes_on_the_results": {"notes": ["The polarisation would be the change from a reference, a non-polar structure halfway to the reversed crystal, and each one that DFT was given couldn't be relaxed, or changed too far as it relaxed. The search found only far references, which take a large shear, or a shift of over 1.2 Å for some atom or 0.56 Å as a root mean square. A real crystal may well not switch by so long a route.", "The remaining notes are on the crystal's structure and ground state.", "The crystal's relaxation began in space group P1 with 3 atoms in the primitive cell, and ended within 0.03 Å of the higher symmetry of space group Pmm2.", "In r²SCAN+rVV10, a gap as narrow as this crystal's is often half the real one, or less."]}, "run_times": {"this_calculation": ["r²SCAN+rVV10 relaxation, 2 runs (3 atoms): 25 s (588 k-points, 5 steps) and 34 s (240 k-points, 14 steps) on 4 vCPUs (Intel Xeon).", "r²SCAN+rVV10 relaxation (3 atoms, 3,150 k-points, 5 steps): 5 s on 16 vCPUs (AMD EPYC).", "Together these used 5.3 vCPU-minutes."]}}